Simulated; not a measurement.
{"formula": "HoWB4", "space_group": "Pbam", "property": "Bader charges", "method": {"name": "r²SCAN, with Bader's analysis of the density", "program": "our DFT code", "known_error": "In our tests on ten compounds of lanthanides with 4f in the core, our DFT code's charge on the lanthanide was 0.03 to 0.08 e higher than VASP's, and no other element's differed by more."}, "notes": ["Sites are numbered by element in the order of the structure's list, and are given only where an element's atoms differ by 0.05 e or more.", "A Bader charge is not an oxidation state: in a salt it's usually smaller, and in an alloy it also counts how the atoms share the space.", "Our own script averages the atoms' charges, and gives any maximum of the density on a bond between two like atoms of a non-metal or metalloid to those atoms.", "The values leave out spin–orbit coupling.", "The remaining notes are on the crystal's structure and ground state.", "Ho is calculated as trivalent, with its 4f electrons held in the core, so their moment and levels are left out. Its PAW file is pslibrary's, regenerated with an added f projector that was set by agreement with VASP.", "In an intermetallic compound, boride, carbide or silicide of a transition metal, the gap in r²SCAN can be too wide as well as too narrow.", "The ground state's values with spin–orbit coupling are our DFT code's without it, plus the changes that VASP finds in r²SCAN, since our DFT code can't add it with our PAW files that hold 4f electrons in the core."], "values": {"mean_charges_e": {"Ho": 1.68, "W": 0.8, "B": -0.62}, "charges_of_unlike_sites_e": {"B1": -0.59, "B2": -0.68, "B3": -0.57, "B4": -0.64}, "mean_basin_volumes_Å3": {"Ho": 13.4, "W": 13.6, "B": 9.0}}, "structure": {"cell": {"a": 6.009, "b": 11.61, "c": 3.608}, "sites": [["Ho", "4g", 0.1275, 0.1493, 0], ["W", "4g", 0.1303, 0.4159, 0], ["B", "4h", 0.0236, 0.6935, 0.5], ["B", "4h", 0.114, 0.5475, 0.5], ["B", "4h", 0.1335, 0.9681, 0.5], ["B", "4h", 0.213, 0.8136, 0.5]], "relaxed_in": "r²SCAN", "starting_structure": "a calculated one from the Materials Project"}, "ground_state": {"method": "r²SCAN", "program": "our DFT code", "energy_above_hull_meV_per_atom": 0, "magnetic_order_without_4f_moments": "none"}, "run_times": {"this_property": ["Our DFT code, r²SCAN single point with Bader charges (24 atoms, 162 k-points): 65 s on 4 vCPUs (AMD EPYC)."]}}